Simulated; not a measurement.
{"formula": "InSbTe2", "space_group": "P2_1/m", "property": "band gap", "method": {"name": "HSE06, without phonons or spin–orbit coupling, but for the values that name the coupling", "program": "dft", "known_error": "In our tests HSE06 closed several narrow gaps, of up to 0.3 eV, and an optical one of 0.75 eV. A zero can also be false where the real crystal has a lower symmetry."}, "notes": ["The calculation keeps the crystal's symmetry, so it could miss a gap that needs orbitals or charges to order, or atoms to pair."], "structure": {"cell": {"a": 4.458, "b": 4.457, "c": 12.799, "beta": 99.96}, "sites": [["In", "2e", 0.0658, 0.25, 0.1288], ["Sb", "2e", 0.3209, 0.25, 0.6427], ["Te", "2e", 0.1882, 0.25, 0.3755], ["Te", "2e", 0.4322, 0.25, 0.8671]], "relaxed_in": "r²SCAN+rVV10", "starting_structure": "a calculated one from the Alexandria database"}, "values": {"band_gap_eV": 0.0, "band_gap_with_spin_orbit_eV": 0.0}, "ground_state": {"method": "r²SCAN+rVV10", "program": "dft", "energy_above_hull_meV_per_atom": 108, "band_gap_eV": 0.0, "band_gap_with_spin_orbit_eV": 0.0, "magnetic_order": "none"}, "notes_on_the_results": {"notes": ["When HSE06 is made self-consistent with spin–orbit coupling, there is still no gap.", "The remaining notes are on the crystal's structure and ground state.", "The crystal's structure is within 0.1 Å of space group Cmcm.", "Another structure of this formula, one built by analogy with a form of TlSbTe₂, in space group R-3m, lies 20 meV per atom below the crystal."]}, "run_times": {"this_property": ["HSE06 single point with band energies (8 atoms, 60 k-points, bands at 10 k-points): 3.2 min on 16 vCPUs (AMD EPYC).", "r²SCAN+SOC single point with band energies (8 atoms, 112 k-points, with a search for the band edges over many further k-points): 59 s on 16 vCPUs (AMD EPYC).", "HSE06+SOC single point with band energies (8 atoms, 60 k-points, bands at 4 k-points): 11 min on 32 vCPUs (AMD EPYC).", "r²SCAN single point (8 atoms, 40 k-points): 8 s on 4 vCPUs (AMD EPYC).", "r²SCAN single point (8 atoms, 378 k-points): 11 s on 16 vCPUs (AMD EPYC).", "r²SCAN single point with band energies (8 atoms, 168 k-points, bands at 270 k-points): 15 s on 16 vCPUs (AMD EPYC).", "Together these used 7.3 vCPU-hours."]}}